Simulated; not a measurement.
{"property": "hyperfine couplings of a paramagnetic defect, as ESR and ENDOR would see them", "host": "hafnon, HfSiO₄", "formula": "HfSiO4", "defect": "Al on a site of Si next to an interstitial H", "symbol": "Al_Si–H_i", "charge": -1, "spin_S": "1/2", "method": "Every coupling is calculated by DFT, and not measured, in the plane-wave PAW program VASP 6.6.1 (a patched build), with the tensors as in Szász, Hornos, Marsman and Gali (Phys. Rev. B 88, 075202). Each is under its method's name: the screened hybrid HSE06; DD-PBE0, an unscreened hybrid with a share of 1/ε∞ = 0.269 of exact exchange (with ε∞ from r²SCAN in our DFT code); the meta-GGA r²SCAN; or the GGA PBEsol. With less exact exchange a trapped carrier tends to spread further. The cell has 180 sites, on r²SCAN's lattice from our DFT code, with the Γ point alone, a cutoff of 400 eV and the PAW files Al_GW, H, Hf_sv, O and Si_GW. The starting structure and the spin came from an earlier search over sites, shapes and spins, in r²SCAN and HSE06 in our DFT code. HSE06 relaxed it at that spin, aiming at forces under 0.05 eV/Å. Each method was then made self-consistent at that one structure and spin, from HSE06's orbitals. The contact term includes VASP's perturbative term for the core's polarisation at O, which VASP finds with a GGA's potential in every method. It leaves out the frozen core's polarisation at Al, Hf and Si. No quadrupole coupling is given for Hf, as the field gradient there depends too much on the PAW file or on spin–orbit coupling. The calculation is scalar-relativistic, with no spin–orbit coupling, and so has no g shift and no orbital term. It has no vibrations either. Nuclear spins, moments and abundances are from EasySpin's table, after Stone (IAEA INDC(NDS)-0658 and 0650).", "lab_check": "For nuclei other than transition-metal guests' own, the method passed its check against 73 measured couplings of 45 centres: HSE06's median error in a coupling's size was 7%, with 65 within 30%. DD-PBE0's was 7%, r²SCAN's 10% and PBEsol's 19%. HSE06's median error in 16 measured quadrupole couplings' sizes was 8%, and 58 of 71 centres had the point group of their source's model. Signs weren't checked, and many of the measured values were read from abstracts or from others' tables. Another 8 measured centres have no finished calculation.", "known_error": "In tests in HSE06 on a few centres, the largest coupling of the atom with the most spin changed by up to 7% in a cell twice as large (5 centres, in SiC, AlN, Si₃N₄ and HfO₂), by up to 3% with a higher cutoff and finer grids (9 centres), and by under 1% when relaxed further (10). In the first two of those tests, weaker couplings changed by up to 11% and 6%. All of those were at the Γ point. For five more centres in smaller cells of InGaZnO₄, In₂O₃ and ZnO, three of them at a mean-value point, the higher cutoff and finer grids changed none by over 4%. In narrower gaps the spin reaches further, and the errors are larger: for Se⁺ in Si, in PBEsol, 512 sites on a mesh changed the nearest Si's coupling by about 20%, and a weaker one by over a factor of two. Each PAW file was tested on a few small radicals or free ions, against all-electron X2C in PySCF in the same functional, with the coupling's operator by our own code. Each isotope below has VASP's error in a for the worst test with s-like spin, and for the worst with pure p or d spin, whose a comes from polarisation alone, where there was such a test. Those errors are percentages of the all-electron HSE06 value, and a positive one lies on the side away from zero. With p or d spin, much of r²SCAN's and PBEsol's difference from HSE06 in a is this error in the core's treatment, so b and the atoms' spins compare the functionals more fairly. The field gradients weren't tested in that way. Quadrupole couplings of B, Zn, Ga, Ge and In may be somewhat off. Searching 61 defects again, with three times the random moves, found a lower state at 7 of their 183 stable charges (4%).", "definitions": "Couplings are for H = S·A·I, with the state's whole spin S, and include the sign of the isotope's magnetic moment. The isotropic part a is the contact term. The axial part b is half of the dipolar principal value of largest size, so an axial tensor has a + 2b along its axis and a − b across it. At g = 2, 28.0 MHz splits a line by 1 mT. Vzz is the electric field gradient's principal value of largest size, and η is |Vxx − Vyy|/|Vzz|. In the methods other than HSE06, b and Vzz are from the principal values whose axes lie nearest to HSE06's. An atom's spin is the net spin, in electrons, of all the space that is nearer to it than to any other atom, so a vacancy's is shared among its neighbours. The parts by angular momentum are those within its PAW sphere, which misses much of a diffuse orbital and can take in some of a neighbour's. Places are in Å from the defect's middle. They and the axes are in the Cartesian frame of the primitive cell below. A small v is a vacancy.", "notes": ["In the search this charge was never the lowest, at any Fermi level in the gap, so it would be seen only out of equilibrium, as after light or irradiation.", "The quadrupole coupling of Al may be somewhat too small, through its PAW file."], "structure_in_HSE06": {"in_words": "One H lies between the sites, with 4 O at 1.90 to 2.13 Å, 1 Al at 1.93 Å and 1 Si at 1.95 Å. One Al lies on a 4-fold site of Si, with 4 O at 1.73 to 1.75 Å and 1 H at 1.93 Å. Those two atoms are 1.93 Å apart.", "atoms_as_element_x_y_z_spin": ["H 0.37 0.81 0.36 0.60", "Al -0.37 -0.81 -0.36 0.00", "O -1.62 -0.82 0.83 0.01", "O -0.38 -2.07 -1.55 0.00", "O -0.38 0.43 -1.59 0.05", "O 0.90 -0.96 0.83 0.12", "O 0.87 2.64 0.05 0.12", "Si -0.36 2.46 1.12 0.00", "O -0.37 1.29 2.28 0.05", "O -1.57 2.46 0.04 0.01", "O 2.89 0.40 -0.77 0.00", "O 2.90 1.27 1.54 0.00", "Hf -0.37 -0.83 2.62 0.00", "Hf -0.37 2.45 -1.90 0.00"]}, "spin_on_all_atoms_by_element": {"HSE06": {"Al": 0.0, "H": 0.6, "Hf": 0.01, "O": 0.38, "Si": 0.0}, "DD-PBE0": {"Al": 0.0, "H": 0.61, "Hf": 0.01, "O": 0.37, "Si": 0.0}, "r²SCAN": {"Al": 0.0, "H": 0.59, "Hf": 0.02, "O": 0.39, "Si": 0.0}, "PBEsol": {"Al": 0.01, "H": 0.55, "Hf": 0.03, "O": 0.41, "Si": 0.01}}, "isotopes": {"¹H": {"I": "1/2", "γ/2π_MHz/T": 42.577, "natural_abundance_percent": 99.9885, "tests_on_radicals": {"with s-like spin": {"all_electron_a_in_HSE06_MHz": 1440, "VASP's_error_percent": {"HSE06": 0, "r²SCAN": 1, "PBEsol": 0}}}}, "²⁷Al": {"I": "5/2", "γ/2π_MHz/T": 11.103, "Q_barn": 0.1466, "natural_abundance_percent": 100.0, "tests_on_radicals": {"with s-like spin": {"all_electron_a_in_HSE06_MHz": 640, "VASP's_error_percent": {"HSE06": -1, "r²SCAN": -5, "PBEsol": 0}}, "with pure p spin": {"all_electron_a_in_HSE06_MHz": -118, "VASP's_error_percent": {"HSE06": 4, "r²SCAN": 11, "PBEsol": -4}}, "VASP's_error_in_b_in_HSE06_percent": 0}}, "¹⁷O": {"I": "5/2", "γ/2π_MHz/T": -5.774, "Q_barn": -0.0256, "natural_abundance_percent": 0.038, "tests_on_radicals": {"with s-like spin": {"all_electron_a_in_HSE06_MHz": -275, "VASP's_error_percent": {"HSE06": 3, "r²SCAN": 15, "PBEsol": 6}}, "with pure p spin": {"all_electron_a_in_HSE06_MHz": -58.8, "VASP's_error_percent": {"HSE06": 5, "r²SCAN": 69, "PBEsol": 19}}, "VASP's_error_in_b_in_HSE06_percent": 2}}, "²⁹Si": {"I": "1/2", "γ/2π_MHz/T": -8.465, "natural_abundance_percent": 4.6832, "tests_on_radicals": {"with s-like spin": {"all_electron_a_in_HSE06_MHz": -416, "VASP's_error_percent": {"HSE06": 1, "r²SCAN": -5, "PBEsol": 2}}, "with pure p spin": {"all_electron_a_in_HSE06_MHz": -145, "VASP's_error_percent": {"HSE06": 3, "r²SCAN": -15, "PBEsol": 8}}, "VASP's_error_in_b_in_HSE06_percent": -1}}, "¹⁷⁷Hf": {"I": "7/2", "γ/2π_MHz/T": 1.728, "Q_barn": 3.37, "natural_abundance_percent": 18.6, "tests_on_radicals": {"with pure d spin": "none", "with s-like spin": {"all_electron_a_in_HSE06_MHz": 511, "VASP's_error_percent": {"HSE06": 10, "r²SCAN": 10, "PBEsol": 12}}, "VASP's_error_in_b_in_HSE06_percent": -7}}}, "about_the_shells": "No symmetry was imposed on the runs. The approximate point group has those of the crystal's operations that keep the nearby atoms within 0.07 Å (0.2 Å in a flexible network, if its bonds match), and the main spins and their couplings within 15%, in HSE06 or on a mesh if one was run. Spins and tensors are averaged over it, since the supercell and its k-point often have less symmetry than the defect. Where they split like nuclei by more than that, the group found is too low. A shell is the nuclei of one element that lie about as far from the defect's middle and whose principal values match within about 5% of the largest, by symmetry or by chance. Its values are their mean, and its place, neighbours and axis are those of one of them. Only the defect's own atoms, those with the most spin and the most strongly coupled are given, and none that lies nearly as close to the defect's image in the next cell. The values are for one frozen structure, whose spin can be gathered on fewer atoms than ESR finds. A real centre that hops or tunnels between like distortions shows their average, and one on another of the host's sites may differ.", "approximate_point_group": "C1", "shells": [{"nucleus": "¹H", "count": 1, "role": "the defect's own and the one with the most spin in HSE06", "place_Å": "0.37 0.81 0.36", "neighbours": "4 O at 1.90 to 2.13 Å, 1 Al at 1.93 Å and 1 Si at 1.95 Å", "spin_on_each_atom": {"HSE06": 0.603, "DD-PBE0": 0.606, "r²SCAN": 0.59, "PBEsol": 0.548}, "spin_in_its_sphere_in_HSE06": {"s": 0.32, "p": 0.002}, "isotropic_a_MHz": {"HSE06": 1224, "DD-PBE0": 1232, "r²SCAN": 1236, "PBEsol": 1074}, "axial_b_MHz": {"HSE06": -6.34, "DD-PBE0": -6.36, "r²SCAN": -6.48, "PBEsol": -5.83}, "principal_values_in_HSE06_MHz": [1232, 1229, 1212], "axis_of_b_in_HSE06": "0.00 -0.66 0.75"}, {"nucleus": "²⁷Al", "count": 1, "role": "the defect's own", "place_Å": "-0.37 -0.81 -0.36", "from_the_nearest_atom_with_the_most_spin_Å": 1.93, "neighbours": "4 O at 1.73 to 1.75 Å and 1 H at 1.93 Å", "spin_on_each_atom": {"HSE06": 0.003, "DD-PBE0": 0.003, "r²SCAN": 0.002, "PBEsol": 0.007}, "spin_in_its_sphere_in_HSE06": {"s": -0.003, "p": -0.001, "d": 0.005}, "isotropic_a_MHz": {"HSE06": -25.8, "DD-PBE0": -26.1, "r²SCAN": -25.4, "PBEsol": -15.5}, "axial_b_MHz": {"HSE06": 2.39, "DD-PBE0": 2.39, "r²SCAN": 2.21, "PBEsol": 2.62}, "principal_values_in_HSE06_MHz": [-28.4, -28.0, -21.0], "axis_of_b_in_HSE06": "0.16 0.85 0.50", "quadrupole_coupling_eQVzz/h_MHz": {"HSE06": -9.01, "DD-PBE0": -9.04, "r²SCAN": -8.57, "PBEsol": -8.7}, "η_in_HSE06": 0.27}, {"nucleus": "¹⁷O", "count": 1, "place_Å": "0.90 -0.96 0.83", "from_the_nearest_atom_with_the_most_spin_Å": 1.9, "neighbours": "1 Al at 1.75 Å, 1 H at 1.90 Å and 2 Hf at 2.04 to 2.20 Å", "spin_on_each_atom": {"HSE06": 0.118, "DD-PBE0": 0.117, "r²SCAN": 0.122, "PBEsol": 0.12}, "spin_in_its_sphere_in_HSE06": {"s": 0.008, "p": 0.098}, "isotropic_a_MHz": {"HSE06": -62.1, "DD-PBE0": -62.8, "r²SCAN": -67.5, "PBEsol": -54.3}, "core's_part_of_a_in_HSE06_MHz": 16.4, "axial_b_MHz": {"HSE06": -20.4, "DD-PBE0": -20.4, "r²SCAN": -21.0, "PBEsol": -19.7}, "principal_values_in_HSE06_MHz": [-103, -42.0, -41.6], "axis_of_b_in_HSE06": "-0.23 0.94 -0.24", "quadrupole_coupling_eQVzz/h_MHz": {"HSE06": 0.82, "DD-PBE0": 0.82, "r²SCAN": 0.76, "PBEsol": 0.72}, "η_in_HSE06": 0.74}, {"nucleus": "¹⁷O", "count": 1, "place_Å": "0.87 2.64 0.05", "from_the_nearest_atom_with_the_most_spin_Å": 1.92, "neighbours": "1 Si at 1.64 Å and 2 Hf at 2.10 to 2.32 Å", "spin_on_each_atom": {"HSE06": 0.116, "DD-PBE0": 0.115, "r²SCAN": 0.119, "PBEsol": 0.12}, "spin_in_its_sphere_in_HSE06": {"s": 0.007, "p": 0.098}, "isotropic_a_MHz": {"HSE06": -57.2, "DD-PBE0": -57.9, "r²SCAN": -62.0, "PBEsol": -51.4}, "core's_part_of_a_in_HSE06_MHz": 16.7, "axial_b_MHz": {"HSE06": -20.7, "DD-PBE0": -20.7, "r²SCAN": -21.3, "PBEsol": -20.2}, "principal_values_in_HSE06_MHz": [-98.7, -36.8, -36.1], "axis_of_b_in_HSE06": "0.21 0.97 -0.14", "quadrupole_coupling_eQVzz/h_MHz": {"HSE06": -2.74, "DD-PBE0": -2.76, "r²SCAN": -2.56, "PBEsol": -2.38}, "η_in_HSE06": 0.54}, {"nucleus": "¹⁷O", "count": 1, "place_Å": "-0.38 0.43 -1.59", "from_the_nearest_atom_with_the_most_spin_Å": 2.13, "neighbours": "1 Al at 1.74 Å and 2 Hf at 2.04 to 2.15 Å", "spin_on_each_atom": {"HSE06": 0.054, "DD-PBE0": 0.054, "r²SCAN": 0.055, "PBEsol": 0.058}, "spin_in_its_sphere_in_HSE06": {"s": 0.005, "p": 0.045}, "isotropic_a_MHz": {"HSE06": -39.1, "DD-PBE0": -39.4, "r²SCAN": -41.5, "PBEsol": -36.5}, "core's_part_of_a_in_HSE06_MHz": 7.22, "axial_b_MHz": {"HSE06": -9.53, "DD-PBE0": -9.55, "r²SCAN": -9.76, "PBEsol": -9.61}, "principal_values_in_HSE06_MHz": [-58.2, -29.6, -29.6], "axis_of_b_in_HSE06": "0.34 0.13 0.93", "quadrupole_coupling_eQVzz/h_MHz": {"HSE06": 1.44, "DD-PBE0": 1.42, "r²SCAN": 1.2, "PBEsol": 1.21}, "η_in_HSE06": 0.64}, {"nucleus": "¹⁷O", "count": 1, "place_Å": "-0.37 1.29 2.28", "from_the_nearest_atom_with_the_most_spin_Å": 2.1, "neighbours": "1 Si at 1.64 Å and 2 Hf at 2.15 to 2.19 Å", "spin_on_each_atom": {"HSE06": 0.051, "DD-PBE0": 0.051, "r²SCAN": 0.051, "PBEsol": 0.054}, "spin_in_its_sphere_in_HSE06": {"s": 0.004, "p": 0.041}, "isotropic_a_MHz": {"HSE06": -36.2, "DD-PBE0": -36.4, "r²SCAN": -38.2, "PBEsol": -35.3}, "core's_part_of_a_in_HSE06_MHz": 6.67, "axial_b_MHz": {"HSE06": -9.08, "DD-PBE0": -9.1, "r²SCAN": -9.24, "PBEsol": -8.93}, "principal_values_in_HSE06_MHz": [-54.3, -27.1, -27.0], "axis_of_b_in_HSE06": "-0.32 0.20 0.92", "quadrupole_coupling_eQVzz/h_MHz": {"HSE06": -2.86, "DD-PBE0": -2.87, "r²SCAN": -2.69, "PBEsol": -2.55}, "η_in_HSE06": 0.84}, {"nucleus": "²⁹Si", "count": 1, "place_Å": "-0.36 2.46 1.12", "from_the_nearest_atom_with_the_most_spin_Å": 1.95, "neighbours": "4 O at 1.63 to 1.64 Å", "spin_on_each_atom": {"HSE06": 0.003, "DD-PBE0": 0.003, "r²SCAN": 0.001, "PBEsol": 0.008}, "spin_in_its_sphere_in_HSE06": {"s": -0.003, "p": -0.003, "d": 0.004}, "isotropic_a_MHz": {"HSE06": 25.1, "DD-PBE0": 25.7, "r²SCAN": 24.3, "PBEsol": 15.4}, "axial_b_MHz": {"HSE06": -1.6, "DD-PBE0": -1.58, "r²SCAN": -1.5, "PBEsol": -2.01}, "principal_values_in_HSE06_MHz": [27.0, 26.5, 21.9], "axis_of_b_in_HSE06": "-0.05 0.79 0.61"}, {"nucleus": "¹⁷⁷Hf", "count": 1, "place_Å": "-0.37 2.47 4.12", "from_the_nearest_atom_with_the_most_spin_Å": 4.17, "neighbours": "8 O at 2.11 to 2.27 Å", "spin_on_each_atom": {"HSE06": 0.006, "DD-PBE0": 0.006, "r²SCAN": 0.007, "PBEsol": 0.008}, "spin_in_its_sphere_in_HSE06": {"d": 0.005}, "isotropic_a_MHz": {"HSE06": 11.6, "DD-PBE0": 11.5, "r²SCAN": 11.9, "PBEsol": 14.1}, "axial_b_MHz": {"HSE06": 0.86, "DD-PBE0": 0.86, "r²SCAN": 0.83, "PBEsol": 1.02}, "principal_values_in_HSE06_MHz": [13.3, 10.7, 10.7], "axis_of_b_in_HSE06": "0.05 0.53 0.85"}], "agreement_between_methods": {"about": "Each is against HSE06. The overlap is 1 − Σ|s − s′|/Σ(|s| + |s′|) over all atoms, and is 1 where their spins are the same. The counts and the mean are over the shells above that have a principal value of 5 MHz or more in HSE06, and the mean is of the changes' sizes, in the principal value whose axis lies nearest to that of HSE06's largest. DD-PBE0 has nearly HSE06's share of exact exchange in this host, so their agreement is little test.", "DD-PBE0": {"overlap_of_the_atoms'_spins": 1.0, "shells_with_the_same_sign_of_a": "8 of 8", "same_strongest_shell": true, "mean_change_in_the_largest_principal_value_percent": 1}, "r²SCAN": {"overlap_of_the_atoms'_spins": 0.98, "shells_with_the_same_sign_of_a": "8 of 8", "same_strongest_shell": true, "mean_change_in_the_largest_principal_value_percent": 4}, "PBEsol": {"overlap_of_the_atoms'_spins": 0.94, "shells_with_the_same_sign_of_a": "8 of 8", "same_strongest_shell": true, "mean_change_in_the_largest_principal_value_percent": 16}}, "host_crystal": {"space_group": "I4_1/amd", "primitive_cell_Å": ["3.2906 3.2906 2.9854", "-3.2906 -3.2906 2.9854", "3.2906 -3.2906 -2.9854"], "supercell_matrix": [[3, 1, 1], [-1, 0, 2], [-2, -3, -2]], "nearest_image_Å": 13.7}, "run_times": ["a rough start in PBEsol or PBEsol+U, an HSE06 relaxation, and the couplings in HSE06 and then in the three other methods, in VASP (181 atoms): 11,623 s on 16 vCPUs (Intel Xeon)."]}